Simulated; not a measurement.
{"series": "Reduction of Cr(III) with only water's ligands, at a net charge of q, to Cr(II), with a proton for each electron", "what_changes": "the net charge q, by protons", "about": "These values are gathered from the members' own records, and the series may have further members that aren't given here. A pair of members is compared in the methods that have both. The methods disagree on it if two put it in opposite orders, each by more than any stated margin, and it's otherwise too close to tell if one is within that margin. Signs are counted likewise. A percentage is null where the mean size is within the margin. Agreement between methods doesn't show that they're right.", "quantities": [{"quantity": "standard potential against the hydrogen electrode, in V, with 12 outer waters", "methods_and_checks": ["Single points in def2-TZVPD and SMD water, with any CCSD(T) in a local approximation (DLPNO) and near its basis limit, on B3LYP-D4's structures and vibrations of the lowest forms that a learned potential proposed, at 25 °C. Any CCSD(T) has ωB97M-V's outer waters. All methods share their arrangements, which scatter by about 6 kJ/mol a solute, so small differences between members may be chance. Against 76 potentials that were measured, or follow from measured constants, ωB97M-V's values with 12 outer waters were 0.20 V off on average (34% of their mean size), with a mean error of +0.12. The other methods' average misses were: PBE0-D3(BJ) 0.19, r²SCAN-D4 0.31, CCSD(T) 0.08 (on 12). Between like-charged cases that differ only in the ion or the ligand, the 104 changes were off by 35% of their measured mean size, and 96% of the 83 of 0.2 V or more had the right sign. Within one oxidation state, the 46 changes were off by 14% of their measured mean size, and 100% of the 35 of 0.2 V or more had the right sign. The check of ωB97M-V, whose marks were 0.3 V, 50% and 85%, was passed."], "members": [{"member": "q = +2", "note": "[Cr(OH)(H₂O)₅]²⁺ + H⁺ + e⁻ ⇌ [Cr(H₂O)₆]²⁺.", "ωB97M-V": -0.26, "PBE0-D3(BJ)": -0.28, "r²SCAN-D4": -0.88}, {"member": "q = +1", "note": "[Cr(OH)₂(H₂O)₄]⁺ + H⁺ + e⁻ ⇌ [Cr(OH)(H₂O)₄]⁺ + H₂O.", "ωB97M-V": -0.35, "PBE0-D3(BJ)": -0.26, "r²SCAN-D4": -0.85}, {"member": "q = 0", "note": "[Cr(OH)₃(H₂O)₃] + H⁺ + e⁻ ⇌ [Cr(OH)₂(H₂O)₂] + 2 H₂O.", "ωB97M-V": -0.45, "PBE0-D3(BJ)": -0.42, "r²SCAN-D4": -0.95}], "agreement": {"margin": 0.05, "all methods": {"on_each_member's_sign": {"agree": 3, "disagree": 0}, "on_each_pair's_order": {"agree": 2, "disagree": 0, "too_close_to_tell": 1}}, "PBE0-D3(BJ) against ωB97M-V": {"on_each_member's_sign": {"agree": 3, "disagree": 0}, "on_each_pair's_order": {"agree": 2, "disagree": 0, "too_close_to_tell": 1}, "mean_difference": 0.0333, "mean_absolute_difference_as_percent_of_the_mean_size": 13.2, "mean_absolute_difference_in_changes_between_members_as_percent_of_their_mean_size": 57.9}, "r²SCAN-D4 against ωB97M-V": {"on_each_member's_sign": {"agree": 3, "disagree": 0}, "on_each_pair's_order": {"agree": 2, "disagree": 0, "too_close_to_tell": 1}, "mean_difference": -0.54, "mean_absolute_difference_as_percent_of_the_mean_size": 152.8, "mean_absolute_difference_in_changes_between_members_as_percent_of_their_mean_size": 63.2}}}, {"quantity": "standard potential against the hydrogen electrode, in V, with no outer waters", "methods_and_checks": ["Single points in def2-TZVPD and SMD water, with any CCSD(T) in a local approximation (DLPNO) and near its basis limit, on B3LYP-D4's structures and vibrations of the lowest forms that a learned potential proposed, at 25 °C. Each species' form was chosen by ωB97M-V, allowing for outer waters, and so needn't be its lowest without them, or in another method. Against 76 potentials that were measured, or follow from measured constants, ωB97M-V's values with no outer waters were 0.47 V off on average (83% of their mean size), with a mean error of +0.43. The other methods' average misses were: PBE0-D3(BJ) 0.36, r²SCAN-D4 0.27, LC-ωPBE-D3(BJ) 0.44, CCSD(T) 0.29 (on 12). Between like-charged cases that differ only in the ion or the ligand, the 104 changes were off by 29% of their measured mean size, and 99% of the 83 of 0.2 V or more had the right sign. Within one oxidation state, the 46 changes were off by 18% of their measured mean size, and 100% of the 35 of 0.2 V or more had the right sign. The check of ωB97M-V, whose marks were 0.3 V, 50% and 85%, was missed."], "members": [{"member": "q = +2", "note": "[Cr(OH)(H₂O)₅]²⁺ + H⁺ + e⁻ ⇌ [Cr(H₂O)₆]²⁺.", "ωB97M-V": 0.22, "PBE0-D3(BJ)": 0.18, "r²SCAN-D4": -0.41, "LC-ωPBE-D3(BJ)": 0.28}, {"member": "q = +1", "note": "[Cr(OH)₂(H₂O)₄]⁺ + H⁺ + e⁻ ⇌ [Cr(OH)(H₂O)₄]⁺ + H₂O.", "ωB97M-V": -0.1, "PBE0-D3(BJ)": -0.09, "r²SCAN-D4": -0.64, "LC-ωPBE-D3(BJ)": 0.03}, {"member": "q = 0", "note": "[Cr(OH)₃(H₂O)₃] + H⁺ + e⁻ ⇌ [Cr(OH)₂(H₂O)₃] + H₂O.", "ωB97M-V": -0.32, "PBE0-D3(BJ)": -0.31, "r²SCAN-D4": -0.86, "LC-ωPBE-D3(BJ)": -0.2}], "agreement": {"margin": 0.05, "all methods": {"on_each_member's_sign": {"agree": 1, "disagree": 1, "too_close_to_tell": 1}, "on_each_pair's_order": {"agree": 3, "disagree": 0}}, "PBE0-D3(BJ) against ωB97M-V": {"on_each_member's_sign": {"agree": 3, "disagree": 0}, "on_each_pair's_order": {"agree": 3, "disagree": 0}, "mean_difference": -0.00667, "mean_absolute_difference_as_percent_of_the_mean_size": 9.4, "mean_absolute_difference_in_changes_between_members_as_percent_of_their_mean_size": 9.3}, "r²SCAN-D4 against ωB97M-V": {"on_each_member's_sign": {"agree": 2, "disagree": 1}, "on_each_pair's_order": {"agree": 3, "disagree": 0}, "mean_difference": -0.57, "mean_absolute_difference_as_percent_of_the_mean_size": 267.2, "mean_absolute_difference_in_changes_between_members_as_percent_of_their_mean_size": 16.7}, "LC-ωPBE-D3(BJ) against ωB97M-V": {"on_each_member's_sign": {"agree": 2, "disagree": 0, "too_close_to_tell": 1}, "on_each_pair's_order": {"agree": 3, "disagree": 0}, "mean_difference": 0.103, "mean_absolute_difference_as_percent_of_the_mean_size": 48.4, "mean_absolute_difference_in_changes_between_members_as_percent_of_their_mean_size": 13.0}}}]}